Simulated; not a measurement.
{"series": "on several surfaces: first SiH(NMe₂)₃ binds at X–H and loses NMe₂ as HNMe₂; and in this step the radical H takes a hydrogen from the grafted group's NMe₂", "what_changes": "the surface", "about": "These values are gathered from the members' own records, and the series may have further members that aren't given here. A pair of members is compared in the methods that have both. The methods disagree on it if two put it in opposite orders, each by more than any stated margin, and it's otherwise too close to tell if one is within that margin. Signs are counted likewise. A percentage is null where the mean size is within the margin. Agreement between methods doesn't show that they're right.", "quantities": [{"quantity": "the barrier from the lowest earlier minimum on the surface to the saddle, in eV", "methods_and_checks": ["Plane-wave PAW DFT on slabs in the DFT code, with no zero-point terms. A learned potential proposed the structures, r²SCAN+rVV10 converged them, and any other method is a single point on those. This sort of step hasn't been checked against measurements. Where 17 of our saddles' energies from the gas were set against experiments, mostly for small molecules on silicon and metals, r²SCAN+rVV10 was off by 0.38 eV on average (70% of their mean size), and too low in 16. On the same structures the error was 0.30 eV (55%) in rev-vdW-DF2, 0.28 eV (51%) in RPBE. RPBE has no dispersion term, so can put a state that dispersion binds, as it does a large adsorbed molecule, far too high. The methods' agreement is therefore also counted without it. A value “on a cluster” is a hybrid's on the slab, corrected to the named method on a cluster that is cut from it, and so isn't independent of that hybrid's."], "members": [{"member": "α-cristobalite SiO₂(101) with 4.9 single silanols per nm²", "note": "Its radical was aimed by rule, with no wider search.", "r²SCAN+rVV10": 0.06, "HSE06-D3(BJ)": 0.13, "rev-vdW-DF2": -0.01, "RPBE": 0.0, "ωB97M-V": 0.2}, {"member": "β-Si₃N₄(0001) with 6.0 NH₂ and 6.0 NH per nm²", "note": "Its radical was aimed by rule, with no wider search.", "r²SCAN+rVV10": 0.0, "CCSD(T) on a cluster": 0.08, "HSE06-D3(BJ)": 0.01, "rev-vdW-DF2": -0.02, "RPBE": -0.02, "ωB97M-V": 0.05}]}, {"quantity": "the largest rise on the whole way from the reactants to the products, any desorption included, in eV", "methods_and_checks": ["Plane-wave PAW DFT on slabs in the DFT code, with no zero-point terms. A learned potential proposed the structures, r²SCAN+rVV10 converged them, and any other method is a single point on those. This sort of step hasn't been checked against measurements. Where 17 of our saddles' energies from the gas were set against experiments, mostly for small molecules on silicon and metals, r²SCAN+rVV10 was off by 0.38 eV on average (70% of their mean size), and too low in 16. On the same structures the error was 0.30 eV (55%) in rev-vdW-DF2, 0.28 eV (51%) in RPBE. RPBE has no dispersion term, so can put a state that dispersion binds, as it does a large adsorbed molecule, far too high. The methods' agreement is therefore also counted without it. A value “on a cluster” is a hybrid's on the slab, corrected to the named method on a cluster that is cut from it, and so isn't independent of that hybrid's."], "members": [{"member": "α-cristobalite SiO₂(101) with 4.9 single silanols per nm²", "note": "Its radical was aimed by rule, with no wider search.", "r²SCAN+rVV10": 0.06, "CCSD(T) on a cluster": 0.36, "HSE06-D3(BJ)": 0.17, "rev-vdW-DF2": 0.04, "RPBE": 0.08, "ωB97M-V": 0.31}, {"member": "β-Si₃N₄(0001) with 6.0 NH₂ and 6.0 NH per nm²", "note": "Its radical was aimed by rule, with no wider search.", "r²SCAN+rVV10": 0.03, "CCSD(T) on a cluster": 0.24, "HSE06-D3(BJ)": 0.06, "rev-vdW-DF2": 0.04, "RPBE": 0.01, "ωB97M-V": 0.21}], "agreement": {"margin": 0.03, "all methods but CCSD(T) on a cluster and RPBE": {"on_each_member's_sign": {"agree": 1, "disagree": 0, "too_close_to_tell": 1}, "on_each_pair's_order": {"agree": 0, "disagree": 0, "too_close_to_tell": 1}}, "all methods": {"on_each_member's_sign": {"agree": 1, "disagree": 0, "too_close_to_tell": 1}, "on_each_pair's_order": {"agree": 0, "disagree": 0, "too_close_to_tell": 1}}, "HSE06-D3(BJ) against r²SCAN+rVV10": {"on_each_member's_sign": {"agree": 1, "disagree": 0, "too_close_to_tell": 1}, "on_each_pair's_order": {"agree": 0, "disagree": 0, "too_close_to_tell": 1}, "mean_difference": 0.07, "mean_absolute_difference_as_percent_of_the_mean_size": 155.6, "mean_absolute_difference_in_changes_between_members_as_percent_of_their_mean_size": null}, "rev-vdW-DF2 against r²SCAN+rVV10": {"on_each_member's_sign": {"agree": 1, "disagree": 0, "too_close_to_tell": 1}, "on_each_pair's_order": {"agree": 0, "disagree": 0, "too_close_to_tell": 1}, "mean_difference": -0.005, "mean_absolute_difference_as_percent_of_the_mean_size": 33.3, "mean_absolute_difference_in_changes_between_members_as_percent_of_their_mean_size": null}, "ωB97M-V against r²SCAN+rVV10": {"on_each_member's_sign": {"agree": 1, "disagree": 0, "too_close_to_tell": 1}, "on_each_pair's_order": {"agree": 0, "disagree": 0, "too_close_to_tell": 1}, "mean_difference": 0.215, "mean_absolute_difference_as_percent_of_the_mean_size": 477.8, "mean_absolute_difference_in_changes_between_members_as_percent_of_their_mean_size": null}, "CCSD(T) on a cluster against r²SCAN+rVV10": {"on_each_member's_sign": {"agree": 1, "disagree": 0, "too_close_to_tell": 1}, "on_each_pair's_order": {"agree": 0, "disagree": 0, "too_close_to_tell": 1}, "mean_difference": 0.255, "mean_absolute_difference_as_percent_of_the_mean_size": 566.7, "mean_absolute_difference_in_changes_between_members_as_percent_of_their_mean_size": null}, "RPBE against r²SCAN+rVV10": {"on_each_member's_sign": {"agree": 1, "disagree": 0, "too_close_to_tell": 1}, "on_each_pair's_order": {"agree": 0, "disagree": 0, "too_close_to_tell": 1}, "mean_difference": 0.0, "mean_absolute_difference_as_percent_of_the_mean_size": 44.4, "mean_absolute_difference_in_changes_between_members_as_percent_of_their_mean_size": null}}}, {"quantity": "the saddle's energy from the gas, in eV", "methods_and_checks": ["Plane-wave PAW DFT on slabs in the DFT code, with no zero-point terms. A learned potential proposed the structures, r²SCAN+rVV10 converged them, and any other method is a single point on those. This sort of step hasn't been checked against measurements. Where 17 of our saddles' energies from the gas were set against experiments, mostly for small molecules on silicon and metals, r²SCAN+rVV10 was off by 0.38 eV on average (70% of their mean size), and too low in 16. On the same structures the error was 0.30 eV (55%) in rev-vdW-DF2, 0.28 eV (51%) in RPBE. RPBE has no dispersion term, so can put a state that dispersion binds, as it does a large adsorbed molecule, far too high. The methods' agreement is therefore also counted without it. A value “on a cluster” is a hybrid's on the slab, corrected to the named method on a cluster that is cut from it, and so isn't independent of that hybrid's."], "members": [{"member": "α-cristobalite SiO₂(101) with 4.9 single silanols per nm²", "note": "Its radical was aimed by rule, with no wider search.", "r²SCAN+rVV10": 0.01, "CCSD(T) on a cluster": 0.36, "HSE06-D3(BJ)": 0.17, "rev-vdW-DF2": -0.07, "RPBE": 0.08, "ωB97M-V": 0.31}, {"member": "β-Si₃N₄(0001) with 6.0 NH₂ and 6.0 NH per nm²", "note": "Its radical was aimed by rule, with no wider search.", "r²SCAN+rVV10": -0.11, "CCSD(T) on a cluster": 0.24, "HSE06-D3(BJ)": 0.06, "rev-vdW-DF2": -0.19, "RPBE": -0.02, "ωB97M-V": 0.21}], "agreement": {"margin": 0.03, "all methods but CCSD(T) on a cluster and RPBE": {"on_each_member's_sign": {"agree": 0, "disagree": 2}, "on_each_pair's_order": {"agree": 1, "disagree": 0}}, "all methods": {"on_each_member's_sign": {"agree": 0, "disagree": 2}, "on_each_pair's_order": {"agree": 1, "disagree": 0}}, "HSE06-D3(BJ) against r²SCAN+rVV10": {"on_each_member's_sign": {"agree": 0, "disagree": 1, "too_close_to_tell": 1}, "on_each_pair's_order": {"agree": 1, "disagree": 0}, "mean_difference": 0.165, "mean_absolute_difference_as_percent_of_the_mean_size": 275.0, "mean_absolute_difference_in_changes_between_members_as_percent_of_their_mean_size": 8.3}, "rev-vdW-DF2 against r²SCAN+rVV10": {"on_each_member's_sign": {"agree": 1, "disagree": 0, "too_close_to_tell": 1}, "on_each_pair's_order": {"agree": 1, "disagree": 0}, "mean_difference": -0.08, "mean_absolute_difference_as_percent_of_the_mean_size": 133.3, "mean_absolute_difference_in_changes_between_members_as_percent_of_their_mean_size": 0.0}, "ωB97M-V against r²SCAN+rVV10": {"on_each_member's_sign": {"agree": 0, "disagree": 1, "too_close_to_tell": 1}, "on_each_pair's_order": {"agree": 1, "disagree": 0}, "mean_difference": 0.31, "mean_absolute_difference_as_percent_of_the_mean_size": 516.7, "mean_absolute_difference_in_changes_between_members_as_percent_of_their_mean_size": 16.7}, "CCSD(T) on a cluster against r²SCAN+rVV10": {"on_each_member's_sign": {"agree": 0, "disagree": 1, "too_close_to_tell": 1}, "on_each_pair's_order": {"agree": 1, "disagree": 0}, "mean_difference": 0.35, "mean_absolute_difference_as_percent_of_the_mean_size": 583.3, "mean_absolute_difference_in_changes_between_members_as_percent_of_their_mean_size": 0.0}, "RPBE against r²SCAN+rVV10": {"on_each_member's_sign": {"agree": 0, "disagree": 0, "too_close_to_tell": 2}, "on_each_pair's_order": {"agree": 1, "disagree": 0}, "mean_difference": 0.08, "mean_absolute_difference_as_percent_of_the_mean_size": 133.3, "mean_absolute_difference_in_changes_between_members_as_percent_of_their_mean_size": 16.7}}}, {"quantity": "the adsorption energy, in eV", "methods_and_checks": ["Plane-wave PAW DFT on slabs in the DFT code, with no zero-point terms. A learned potential proposed the structures, r²SCAN+rVV10 converged them, and any other method is a single point on those. This sort of step hasn't been checked against measurements. Where 17 of our saddles' energies from the gas were set against experiments, mostly for small molecules on silicon and metals, r²SCAN+rVV10 was off by 0.38 eV on average (70% of their mean size), and too low in 16. On the same structures the error was 0.30 eV (55%) in rev-vdW-DF2, 0.28 eV (51%) in RPBE. RPBE has no dispersion term, so can put a state that dispersion binds, as it does a large adsorbed molecule, far too high. The methods' agreement is therefore also counted without it. A value “on a cluster” is a hybrid's on the slab, corrected to the named method on a cluster that is cut from it, and so isn't independent of that hybrid's."], "members": [{"member": "α-cristobalite SiO₂(101) with 4.9 single silanols per nm²", "note": "Its radical was aimed by rule, with no wider search.", "r²SCAN+rVV10": -0.06, "CCSD(T) on a cluster": 0.07, "HSE06-D3(BJ)": 0.04, "rev-vdW-DF2": -0.07, "RPBE": 0.08, "ωB97M-V": 0.11}, {"member": "β-Si₃N₄(0001) with 6.0 NH₂ and 6.0 NH per nm²", "note": "Its radical was aimed by rule, with no wider search.", "r²SCAN+rVV10": -0.11, "CCSD(T) on a cluster": 0.16, "HSE06-D3(BJ)": 0.05, "rev-vdW-DF2": -0.17, "RPBE": 0.01, "ωB97M-V": 0.17}], "agreement": {"margin": 0.03, "all methods but CCSD(T) on a cluster and RPBE": {"on_each_member's_sign": {"agree": 0, "disagree": 2}, "on_each_pair's_order": {"agree": 0, "disagree": 1}}, "all methods": {"on_each_member's_sign": {"agree": 0, "disagree": 2}, "on_each_pair's_order": {"agree": 0, "disagree": 1}}, "HSE06-D3(BJ) against r²SCAN+rVV10": {"on_each_member's_sign": {"agree": 0, "disagree": 2}, "on_each_pair's_order": {"agree": 0, "disagree": 0, "too_close_to_tell": 1}, "mean_difference": 0.13, "mean_absolute_difference_as_percent_of_the_mean_size": 152.9, "mean_absolute_difference_in_changes_between_members_as_percent_of_their_mean_size": 120.0}, "rev-vdW-DF2 against r²SCAN+rVV10": {"on_each_member's_sign": {"agree": 2, "disagree": 0}, "on_each_pair's_order": {"agree": 1, "disagree": 0}, "mean_difference": -0.035, "mean_absolute_difference_as_percent_of_the_mean_size": 41.2, "mean_absolute_difference_in_changes_between_members_as_percent_of_their_mean_size": 100.0}, "ωB97M-V against r²SCAN+rVV10": {"on_each_member's_sign": {"agree": 0, "disagree": 2}, "on_each_pair's_order": {"agree": 0, "disagree": 1}, "mean_difference": 0.225, "mean_absolute_difference_as_percent_of_the_mean_size": 264.7, "mean_absolute_difference_in_changes_between_members_as_percent_of_their_mean_size": 220.0}, "CCSD(T) on a cluster against r²SCAN+rVV10": {"on_each_member's_sign": {"agree": 0, "disagree": 2}, "on_each_pair's_order": {"agree": 0, "disagree": 1}, "mean_difference": 0.2, "mean_absolute_difference_as_percent_of_the_mean_size": 235.3, "mean_absolute_difference_in_changes_between_members_as_percent_of_their_mean_size": 280.0}, "RPBE against r²SCAN+rVV10": {"on_each_member's_sign": {"agree": 0, "disagree": 1, "too_close_to_tell": 1}, "on_each_pair's_order": {"agree": 1, "disagree": 0}, "mean_difference": 0.13, "mean_absolute_difference_as_percent_of_the_mean_size": 152.9, "mean_absolute_difference_in_changes_between_members_as_percent_of_their_mean_size": 40.0}}}, {"quantity": "the reaction energy, in eV", "methods_and_checks": ["Plane-wave PAW DFT on slabs in the DFT code, with no zero-point terms. A learned potential proposed the structures, r²SCAN+rVV10 converged them, and any other method is a single point on those. This sort of step hasn't been checked against measurements. Where 17 of our saddles' energies from the gas were set against experiments, mostly for small molecules on silicon and metals, r²SCAN+rVV10 was off by 0.38 eV on average (70% of their mean size), and too low in 16. On the same structures the error was 0.30 eV (55%) in rev-vdW-DF2, 0.28 eV (51%) in RPBE. RPBE has no dispersion term, so can put a state that dispersion binds, as it does a large adsorbed molecule, far too high. The methods' agreement is therefore also counted without it. A value “on a cluster” is a hybrid's on the slab, corrected to the named method on a cluster that is cut from it, and so isn't independent of that hybrid's."], "members": [{"member": "α-cristobalite SiO₂(101) with 4.9 single silanols per nm²", "note": "Its radical was aimed by rule, with no wider search.", "r²SCAN+rVV10": -0.63, "HSE06-D3(BJ)": -0.48, "rev-vdW-DF2": -0.73, "RPBE": -0.73, "ωB97M-V": -0.5}, {"member": "β-Si₃N₄(0001) with 6.0 NH₂ and 6.0 NH per nm²", "note": "Its radical was aimed by rule, with no wider search.", "r²SCAN+rVV10": -0.61, "CCSD(T) on a cluster": -0.48, "HSE06-D3(BJ)": -0.43, "rev-vdW-DF2": -0.69, "RPBE": -0.63, "ωB97M-V": -0.47}], "agreement": {"margin": 0.03, "all methods but RPBE and CCSD(T) on a cluster": {"on_each_member's_sign": {"agree": 2, "disagree": 0}, "on_each_pair's_order": {"agree": 0, "disagree": 0, "too_close_to_tell": 1}}, "all methods": {"on_each_member's_sign": {"agree": 2, "disagree": 0}, "on_each_pair's_order": {"agree": 0, "disagree": 0, "too_close_to_tell": 1}}, "HSE06-D3(BJ) against r²SCAN+rVV10": {"on_each_member's_sign": {"agree": 2, "disagree": 0}, "on_each_pair's_order": {"agree": 0, "disagree": 0, "too_close_to_tell": 1}, "mean_difference": 0.165, "mean_absolute_difference_as_percent_of_the_mean_size": 26.6, "mean_absolute_difference_in_changes_between_members_as_percent_of_their_mean_size": null}, "rev-vdW-DF2 against r²SCAN+rVV10": {"on_each_member's_sign": {"agree": 2, "disagree": 0}, "on_each_pair's_order": {"agree": 0, "disagree": 0, "too_close_to_tell": 1}, "mean_difference": -0.09, "mean_absolute_difference_as_percent_of_the_mean_size": 14.5, "mean_absolute_difference_in_changes_between_members_as_percent_of_their_mean_size": null}, "ωB97M-V against r²SCAN+rVV10": {"on_each_member's_sign": {"agree": 2, "disagree": 0}, "on_each_pair's_order": {"agree": 0, "disagree": 0, "too_close_to_tell": 1}, "mean_difference": 0.135, "mean_absolute_difference_as_percent_of_the_mean_size": 21.8, "mean_absolute_difference_in_changes_between_members_as_percent_of_their_mean_size": null}, "RPBE against r²SCAN+rVV10": {"on_each_member's_sign": {"agree": 2, "disagree": 0}, "on_each_pair's_order": {"agree": 0, "disagree": 0, "too_close_to_tell": 1}, "mean_difference": -0.06, "mean_absolute_difference_as_percent_of_the_mean_size": 9.7, "mean_absolute_difference_in_changes_between_members_as_percent_of_their_mean_size": null}}}]}